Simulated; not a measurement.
{"formula": "Cu2FeGaO4", "space_group": "P-3m1", "property": "relaxed structure and formation energy", "method": {"name": "r²SCAN+U (U = 2.5 eV on Fe)", "program": "dft", "known_error": "On oxides and halides with a U in our tests, it missed measured formation enthalpies by 0.03 eV per atom and volumes by 1% on average. Its competing phases and elements may have used any of our builds. Put on one zero, their energies agreed within 0.13 meV per atom in nine of ten, but about one magnetic run in fifty ended in another state."}, "notes": ["A learned potential took the relaxation's first steps, and DFT finished it. No distortion of lower symmetry was looked for, except any that an order of spins or orbitals brings, so the crystal may be unstable against one.", "The hull is built from a list of measured and predicted phases of these elements, in the same method. Most of those were relaxed by a learned potential and then loosely by DFT, which in a few left the potential's cell as it was.", "The energies of the metals with a U, and of O₂, F₂ and Cl₂, each have a shift that is fitted to measured formation enthalpies.", "A label such as O1 counts that element's sites, in the structure's order.", "The formation energy is relative to fcc Cu, Fe's fitted energy, α-Ga and O₂'s fitted energy.", "Our list of phases has no other structure of this formula, so none was compared.", "r²SCAN binds monovalent Cu in oxides too weakly against divalent Cu and the metal, by about 0.1 eV for each Cu atom in our test against measurement. So it makes Cu₂O unstable against CuO and Cu, though the real one is stable.", "Its gap is called direct or indirect in the zone of the magnetic cell, which is 4 times as large as the crystal's primitive cell and folds its bands.", "In our tests on oxides, the gap in r²SCAN with a U missed measured ones by 0.5 eV on average, and was about as often too wide as too narrow.", "r²SCAN+U can choose the wrong magnetic order, or give one to a crystal that really has none."], "values": {"formation_energy_eV_per_atom": -1.421, "energy_above_hull_meV_per_atom": 9, "band_gap_eV": 1.0, "gap_is_direct": false, "least_direct_gap_eV": 1.06, "density_g_per_cm3": 5.9, "volume_Å3_per_atom": 11.14, "magnetic_order": "antiferromagnetic", "kind_of_order_is_decided_in_this_method": true, "net_moment_μB_per_formula_unit": 0.0, "dimensions_of_bonding": 3, "is_polar": false, "nearest_neighbours_Å": {"Cu–O": 1.83, "Ga–O": 2.0, "Fe–O": 2.02}, "neighbours": {"Cu": "2 O at 1.83 and 1.85 Å (180° apart)", "Fe": "6 O at 2.02 Å [FeO₆ octahedron, angles 84 to 96°]", "Ga": "6 O at 2.00 Å [GaO₆ octahedron, angles 83 to 97°]", "O1": "1 Cu at 1.83 Å and 3 Fe at 2.02 Å", "O2": "1 Cu at 1.85 Å and 3 Ga at 2.00 Å"}, "shortest_distances_of_other_pairs_Å": {"Cu–Cu": 3.0, "Fe–Fe": 3.0, "Ga–Ga": 3.0, "Cu–Ga": 3.33, "Cu–Fe": 3.35}, "lowest_mixture_of_other_formulas": [{"formula": "CuGaO2", "space_group": "R-3m", "share_of_atoms": 0.5, "formation_energy_eV_per_atom": -1.583, "structure_is_from": "the Materials Project"}, {"formula": "Fe2O3", "space_group": "R-3c", "share_of_atoms": 0.312, "formation_energy_eV_per_atom": -1.703, "structure_is_from": "the Materials Project"}, {"formula": "CuO", "space_group": "C2/c", "share_of_atoms": 0.125, "formation_energy_eV_per_atom": -0.845, "structure_is_from": "the Materials Project"}, {"formula": "Cu", "share_of_atoms": 0.062}], "energy_above_that_mixture_meV_per_atom": 9}, "measured": ["Measured on CuGa0.5Fe0.5O2 (alloy, delafossite, R-3m): optical gap 3.4 eV (film, direct)."], "structure": {"cell": {"a": 3, "c": 11.439}, "sites": [["Cu", "2d", "1/3", "2/3", 0.2511], ["Fe", "1a", 0, 0, 0], ["Ga", "1b", 0, 0, 0.5], ["O", "2d", "1/3", "2/3", 0.0915], ["O", "2d", "1/3", "2/3", 0.4129]], "relaxed_in": "r²SCAN+U (U = 2.5 eV on Fe)", "before_relaxation": {"source": "a calculated one from the Open Quantum Materials Database", "space_group": "P-3m1", "cell": {"a": 2.99, "c": 11.465}, "sites": [["Cu", "2d", "1/3", "2/3", 0.2501], ["Fe", "1a", 0, 0, 0], ["Ga", "1b", 0, 0, 0.5], ["O", "2d", "1/3", "2/3", 0.0912], ["O", "2d", "1/3", "2/3", 0.4112]]}}, "notes_on_the_results": {"notes": ["Through its 6 O, Fe shares edges with 6 Fe. Through its 6 O, Ga shares edges with 6 Ga. That count leaves out Cu.", "Occupations of the d shells' natural orbitals, out of 1 for each spin, with U = 2.5 eV on Fe: Fe, majority 1.00 × 3, 0.99 × 2 and minority 0.28, 0.27, 0.10, 0.09, 0.07."]}, "run_times": {"relaxation_and_ground_state": ["The learned potential PET-OMat, first guess at the structure, which DFT may not use (8 atoms): 7 s on 4 vCPUs (Intel Xeon).", "r²SCAN+U single point, 15 runs (spin-polarised): from 8 s to 27 s (both of those: 8 atoms, 128 k-points) on 4 vCPUs (AMD EPYC), summing to 4.0 min.", "r²SCAN+U single point, 10 runs (spin-polarised): from 10 s (16 atoms, 384 k-points) to 55 s (32 atoms, 192 k-points) on 16 vCPUs, summing to 4.4 min.", "r²SCAN+U relaxation, 2 runs (8 atoms, 225 k-points, spin-polarised): 22 s (5 steps) and 22 s (6 steps) on 4 vCPUs (AMD EPYC).", "r²SCAN+U relaxation, 3 runs (spin-polarised): from 9 s (16 atoms, 120 k-points, 5 steps) to 35 s (32 atoms, 56 k-points, 4 steps) on 16 vCPUs (AMD EPYC), summing to 65 s.", "r²SCAN+U search for the lowest filling of the orbitals (8 atoms, 36 k-points, spin-polarised, light settings): 7 s on 4 vCPUs (AMD EPYC).", "r²SCAN+U single point (8 atoms, 225 k-points, light settings): 9 s on 4 vCPUs (AMD EPYC).", "r²SCAN+U single point with band energies, 3 runs (32 atoms, 192 k-points, spin-polarised): from 47 s (bands at 20 k-points) to 1.7 min (bands at 141 k-points) on 16 vCPUs (AMD EPYC), summing to 3.3 min.", "Together these used 2.7 vCPU-hours."]}}